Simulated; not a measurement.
{"formula": "Cs2UO2(P2O7)", "space_group": "Pmmn", "property": "point defect", "of": {"defect": "V on U's site"}, "method": {"name": "HSE06 supercell at one k-point, with the atoms held where r²SCAN left them after a search in PBEsol, and corrected for its size", "program": "VASP 6.6.1, with our DFT code for the band gap and the permittivities, and pydefect 0.10.1 for the correction", "known_error": "Twelve levels of V to Ni in five semiconductors, none an oxide or halide, lay 0.2 eV too near the valence band on average and up to 0.75."}, "notes": ["Charges from +1 to −1 were calculated, in a supercell of 112 atoms whose images lie 12.4 Å apart. There, at one mean-value k-point, away from Γ, VASP relaxed 14 defect structures with PBEsol, and then, with r²SCAN, the best at each charge that the defect held. A relaxation stops, often at its first step in the second functional, once it is predicted to gain under 4 meV more in the first or 8 meV in the second, and that gain is counted. One that runs out of steps may have up to 50 meV left. The size correction (after Kumagai and Oba) uses a static permittivity of 5.4 to 9.0 by axis.", "The remaining notes are on the crystal's structure and ground state.", "Where empty 5f levels set the gap, that in r²SCAN can be far narrower than a hybrid functional's, and we haven't tested it against measurement.", "With spin–orbit coupling a gap in r²SCAN is usually too narrow, so it needn't be nearer the real one than the gap without."], "caution": "Some of these results are doubtful; see the notes after them.", "structure": {"origin_choice": 2, "cell": {"a": 12.691, "b": 12.835, "c": 6.192}, "sites": [["Cs", "4e", 0.25, 0.0737, 0.4832], ["Cs", "4f", 0.5719, 0.25, 0.4926], ["U", "4c", 0, 0, 0], ["P", "4e", 0.25, 0.6328, 0.9938], ["P", "4f", 0.1313, 0.25, 0.9879], ["O", "2a", 0.25, 0.25, 0.0862], ["O", "2b", 0.25, 0.75, 0.0909], ["O", "4e", 0.25, 0.6331, 0.754], ["O", "4f", 0.1325, 0.25, 0.7483], ["O", "8g", 0.0453, 0.0118, 0.7274], ["O", "8g", 0.0811, 0.1535, 0.0942], ["O", "8g", 0.1515, 0.5849, 0.1004]], "relaxed_in": "r²SCAN", "starting_structure": "a calculated one from the Materials Project"}, "values": {"stable_charges": null, "transition_levels": null}, "ground_state": {"method": "r²SCAN", "program": "our DFT code", "energy_above_hull_meV_per_atom": 0, "magnetic_order": "none"}, "notes_on_the_results": {"notes": ["VASP then ran HSE06 on three of the defect's structures and on the perfect cell, with the atoms held. Those are the states that were stable in r²SCAN or might become so, with any other spin that lay lowest in PBEsol but that neither of the two could hold, and the hybrid hasn't tested any other charge. The valence-band top is the perfect cell's highest level, moved by r²SCAN's step from its k-point to the true top, and the gap of 4.4 eV is HSE06's by our DFT code. These values leave out spin–orbit coupling, which narrows the ground state's gap by 0.21 eV.", "Its levels in HSE06 aren't settled, since not every run finished soundly.", "Counting from the valence-band top, the study from r²SCAN's energies, in the same gap, has (+1/0) at 1.39 eV; (0/−1) at 1.46 eV.", "These further numbers aren't settled. By HSE06's own states, at +1 and −1, (+1/−1) lies 1.40 eV above the valence-band top.", "The remaining notes are on the crystal's structure and ground state.", "The ground state's band edges weren't searched for again with spin–orbit coupling, so its gap with that may be too wide."]}, "run_times": {"this_property": ["Our DFT code, r²SCAN single point (56 atoms, 12 k-points): 32 s on 4 vCPUs (AMD EPYC).", "Our DFT code, HSE06 single point with band energies (56 atoms, 6 k-points, bands at 1 k-point): 3.2 min on 32 vCPUs (AMD EPYC).", "Our DFT code, r²SCAN single point with band energies (56 atoms, 45 k-points, bands at 4 k-points): 20 s on 16 vCPUs (AMD EPYC).", "Our DFT code, r²SCAN DFPT Γ-point phonons, permittivity and Born charges with their ground state (56 atoms, 24 k-points, 96-point k-mesh for the field's response in a reduced basis): 73 min on 32 vCPUs (AMD EPYC).", "pydefect, finite-size charge corrections, 24 runs: 2 to 4 s each on 4 vCPUs (AMD EPYC), summing to 74 s.", "Its runs, timed or not, include those on the perfect crystal, and the semilocal search for the defect's structures."]}}